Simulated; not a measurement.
{"formula": "C14H20N2O2S", "space_group": "P2_1", "property": "refractive index and optical absorption", "method": {"name": "r²SCAN+rVV10 by independent particles, moved to HSE06's gap, without excitons, local fields, phonons or spin–orbit coupling", "program": "dft", "known_error": "In our tests on three crystals of molecules or rare-gas atoms the refractive index was 6 to 9% too high, partly because their relaxed cells are denser than the measured ones."}, "notes": ["Local fields, which are strong in a molecule or a molecular ion, would lower the index most along its bonds, and can halve the birefringence, though they hardly changed a carbonate's.", "The onsets rest on HSE06's gap, which is too narrow in such crystals, and leave out excitons, which lower a real edge and so take back much of that error, or reverse it. In our two tests, that gap lay 0.3 and 0.4 eV above the measured edge of absorption.", "The remaining notes are on the crystal's structure and ground state.", "In a crystal of molecules, the gap in r²SCAN+rVV10 was typically 35 to 45% narrower than by G₀W₀ in our tests."], "structure": {"cell": {"a": 10.03, "b": 6, "c": 11.321, "beta": 109.71}, "sites": [["C", "2a", 0.016, 0, 0.3315], ["C", "2a", 0.035, 0.1151, 0.6363], ["C", "2a", 0.0808, 0.3312, 0.6728], ["C", "2a", 0.1095, 0.5708, 0.4059], ["C", "2a", 0.1524, 0.2977, 0.987], ["C", "2a", 0.1595, 0.9527, 0.3741], ["C", "2a", 0.1637, 0.3794, 0.1186], ["C", "2a", 0.2021, 0.0556, 0.0146], ["C", "2a", 0.2088, 0.7378, 0.4128], ["C", "2a", 0.2701, 0.4363, 0.9615], ["C", "2a", 0.3212, 0.3201, 0.1779], ["C", "2a", 0.3254, 0.0737, 0.142], ["C", "2a", 0.3646, 0.6924, 0.4646], ["C", "2a", 0.3833, 0.4652, 0.0966], ["H", "2a", 0.022, 0.6675, 0.6958], ["H", "2a", 0.0497, 0.3152, 0.9133], ["H", "2a", 0.1111, -0.0143, 0.6374], ["H", "2a", 0.0949, 0.2864, 0.1581], ["H", "2a", 0.1156, 0.9545, 0.0238], ["H", "2a", 0.1468, 0.4049, 0.4386], ["H", "2a", 0.143, 0.5576, 0.1234], ["H", "2a", 0.2354, 0.0853, 0.3811], ["H", "2a", 0.2287, 0.5998, 0.9244], ["H", "2a", 0.2339, 0.9813, 0.9402], ["H", "2a", 0.3079, 0.9645, 0.2124], ["H", "2a", 0.3711, 0.1767, 0.8884], ["H", "2a", 0.37, 0.3546, 0.278], ["H", "2a", 0.386, 0.5218, 0.4988], ["H", "2a", 0.3801, 0.6385, 0.1259], ["H", "2a", 0.4159, 0.7222, 0.3946], ["H", "2a", 0.4141, 0.8045, 0.5433], ["H", "2a", 0.4277, 0.0285, 0.1345], ["H", "2a", 0.4134, 0.8709, 0.809], ["H", "2a", 0.4686, 0.7887, 0.9532], ["O", "2a", 0.2696, 0.6354, 0.7098], ["O", "2a", 0.3338, 0.2512, 0.6632], ["N", "2a", 0.3297, 0.3384, 0.8725], ["N", "2a", 0.4718, 0.9197, 0.8974], ["S", "2a", 0.2631, 0.3969, 0.7245]], "relaxed_in": "r²SCAN+rVV10", "starting_structure": "a measured one from the Crystallography Open Database"}, "values": {"refractive_index_at_long_wavelengths": 1.71, "electronic_permittivity": 2.92, "refractive_index_at_589_nm": 1.74, "refractive_index_at_589_nm_by_polarisation": {"along c": 1.63, "along b": 1.76, "perpendicular to the bc plane": 1.81}, "birefringence_at_long_wavelengths": 0.157, "birefringence_at_589_nm": 0.18, "abbe_number": 36, "onset_of_direct_absorption_at_1_per_μm_eV": 5.07, "onset_above_band_gap_eV": 0.05, "onset_of_direct_absorption_at_10_per_μm_eV": 5.16, "direct_absorption_at_589_nm_per_μm": 0, "efficiency_of_an_ideal_solar_cell_0.5_μm_thick_by_direct_absorption_percent": 0.0}, "ground_state": {"method": "r²SCAN+rVV10", "program": "dft", "energy_above_hull_meV_per_atom": 162, "magnetic_order": "none"}, "notes_on_the_results": {"notes": ["Every transition is moved up by 0.97 eV, which makes the least direct gap 5.06 eV, as in HSE06. The band gap in HSE06 is 5.02 eV, and without phonons nothing is absorbed between the two.", "The transition across r²SCAN+rVV10's least direct gap, at Γ, is weak: its Kane energy 2|p|²/m is 0.03 eV, as a mean over polarisations. The first transition at that point whose mean Kane energy is 1 eV or more lies 0.22 eV higher.", "Some polarisation reaches 1 per μm at 5.06 eV, and at 5.25 eV all of them do, a spread of 0.18 eV. The first polarisation lies nearly perpendicular to the bc plane and the last at 11° from c, 88° apart.", "Up to 12 eV, the mean ε₂, smoothed by 0.1 eV, has peaks of 2.2 at 5.4 eV, 3.1 at 6.1 eV and 1.6 at 6.5 eV."]}, "run_times": {"this_property": ["HSE06 single point with band energies (78 atoms, 12 k-points, bands at 7 k-points): 81 s on 16 vCPUs (Intel Xeon).", "r²SCAN+rVV10 single point with independent-particle optics (78 atoms, 32 k-points, 16-point k-mesh for the optics, 273 bands, k·p interpolation between the k-points): 1.9 min on 16 vCPUs (Intel Xeon).", "r²SCAN+rVV10 single point with independent-particle optics (78 atoms, 32 k-points, 1 k-point for the optics, 111 empty bands): 46 s on 16 vCPUs (Intel Xeon).", "Together these used 64 vCPU-minutes."]}}